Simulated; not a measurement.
{"formula": "CuInGeSe4", "space_group": "I-4", "property": "point defect", "of": {"defect": "interstitial H"}, "method": {"name": "r²SCAN+rVV10 supercell at one k-point, searched from several starting structures in PBEsol, corrected for its size, and set against HSE06's band edges", "program": "VASP 6.6.1, with our DFT code for the band edges and the permittivity, and pydefect 0.10.1 for the correction", "known_error": "Hydrogen's levels were 0.07 eV from measured ones on average in eight semiconductors; formation energies were 0.5 eV off for Schottky and Frenkel pairs, nearly all in halides, and a like calculation of neutral oxygen vacancies was 0.8 eV off."}, "notes": ["Charges from +1 to −1 were calculated, in a supercell of 56 atoms whose images lie 11.5 Å apart. There, at one mean-value k-point, away from Γ, VASP relaxed eleven defect structures with PBEsol, and then, with r²SCAN+rVV10, the best at each charge that the defect held. A relaxation stops, often at its first step in the second functional, once it is predicted to gain under 4 meV more in the first or 8 meV in the second, and that gain is counted. One that runs out of steps may have up to 50 meV left. The size correction (after Kumagai and Oba) uses a static permittivity of 10.7 to 11.8 by axis.", "H₂ is taken as no richer than at 1000 K and 1 bar, and all else is at 0 K.", "Only its likeliest places were calculated, so a lower one may have been missed. Only the nearest neighbours are listed, so longer bonds may be left out.", "The remaining notes are on the crystal's structure and ground state.", "r²SCAN+rVV10 puts Cu's and Ag's filled d levels too high, so such a compound's gap is typically 0.6 to 1.1 eV too narrow, and can close."], "caution": "Some of these results are doubtful; see the notes after them.", "structure": {"cell": {"a": 5.744, "c": 10.655}, "sites": [["Cu", "2a", 0, 0, 0], ["In", "2b", 0, 0, 0.5], ["Ge", "2c", 0, 0.5, 0.25], ["Se", "8g", 0.2372, 0.232, 0.137]], "relaxed_in": "r²SCAN+rVV10", "starting_structure": "a calculated one from the Materials Project"}, "values": {"host_band_gap_eV": 1.74, "stable_charges": [1, -1], "transition_levels": [{"charges": "+1/-1", "above_valence_band_eV": 1.17, "below_conduction_band_eV": 0.56}], "formation_energy_with_fermi_level_at_valence_band_top_eV": {"+1": 0.63, "0": 2.03, "-1": 2.97}, "formation_energy_with_fermi_level_in_mid_gap_eV": 1.5, "growth_for_these_energies": {"favours_the_defect": "most", "chemical_potentials_from_elements_at_0_K_eV": {"H": -0.71}, "in_equilibrium_with": ["H₂ gas at 1000 K and 1 bar"]}}, "ground_state": {"method": "r²SCAN+rVV10", "program": "our DFT code", "energy_above_hull_meV_per_atom": 0, "magnetic_order": "none"}, "notes_on_the_results": {"notes": ["Aligned by the mean electrostatic potential, HSE06's valence-band top lies 0.46 eV below r²SCAN+rVV10's, and its conduction-band bottom 0.23 eV above r²SCAN+rVV10's, whose gap is 1.05 eV with the supercell's settings. Unless it is said below, a deep level stays put while those edges move, so its depth changes by that edge's shift.", "The level (+1/−1) takes more than one electron at once (negative U), and there the charge 0 lies 0.23 eV higher.", "At a charge of +1, it has 1 Se at 1.50 Å. At a charge of −1, it has 2 Se at 1.70 to 1.80 Å.", "At a charge of −1 the defect can capture a hole from the valence-band top, which frees 0.94 eV. Its luminescence isn't settled, since with the atoms held the charge of 0 didn't stay on the defect, so these numbers are only for information. The atoms then rearrange, by 11.8 amu^½ Å in mass-weighted distance, and give 0.32 eV to phonons, so the emission peaks at 0.62 eV. Of that relaxation, 0.02 eV is the correction for the cell's size, mostly for the ions' polarisation beyond it. The motion and its forces are only those within the cell. An atom moves by 1.5 Å or more, so that distance is too long if a like site lies nearer. By the forces that set off that motion, the phonons' mean energy is 23 meV, and so the Huang–Rhys factor is 14. That makes the band 0.20 eV wide at half its height in the cold, and 0.31 eV at 300 K. The two states' parabolas cross 0.29 eV up, which is the classical barrier to capture without light. Any error in HSE06's gap passes into these energies. This capture is at the level (0/−1), 0.94 eV above the valence-band top and 0.80 eV below the conduction-band bottom. That isn't among the levels above, since the state at a charge of 0 misses being stable by 0.23 eV where it comes nearest. In that state, with one unpaired electron and 68% of the atoms' spin on one Ge and three Se, it has 1 Se at 1.49 Å.", "These further numbers aren't settled. At a charge of 0 the search for a trapped electron found one that is bound by 0.33 eV, but only 20% of it lies on its leading atom. The distortion that traps the electron costs 0.46 eV, so that its light would peak at 0.95 eV.", "Another form of this crystal is 2 meV per atom lower, so this one may be unstable to a distortion that this supercell can't hold."]}, "run_times": {"this_property": ["Our DFT code, r²SCAN single point, 2 runs (7 atoms): 8 s (4×4×4 k-mesh) and 12 s (245 k-points) on 4 vCPUs (AMD EPYC).", "Our DFT code, r²SCAN single point with band energies, 3 runs (7 atoms): from 7 s (4×4×4 k-mesh, bands at 3 k-points) to 14 s (4×4×4 k-mesh, bands at 62 k-points) on 4 vCPUs (AMD EPYC), summing to 28 s.", "Our DFT code, HSE06 single point with band energies (7 atoms, 5×5×5 k-mesh, bands at 2 k-points): 84 s on 16 vCPUs (AMD EPYC).", "Our DFT code, r²SCAN DFPT Γ-point phonons, permittivity and Born charges with their ground state (7 atoms, 128 k-points, 9×9×9 k-mesh for the density and further k-points of its own for the field's response): 6.8 min on 4 vCPUs (Intel Xeon 6975P-C).", "pydefect, finite-size charge corrections, 15 runs: 2 to 3 s each on 4 vCPUs (AMD EPYC), summing to 34 s.", "Its runs, timed or not, include those on the perfect crystal, and any on an element, but not those behind its hull of competing phases."]}}